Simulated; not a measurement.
{"formula": "La4NiGe2", "space_group": "P2_1/m", "property": "Bader charges", "method": {"name": "r²SCAN, with Bader's analysis of the density", "program": "our DFT code", "known_error": "In our tests on over 100 crystals, our DFT code's and VASP's mean charges of an element differed by 0.01 e in the median, and by about 0.3 e at most, in perchlorates, where our DFT code's match a calculation with all the electrons."}, "notes": ["Sites are numbered by element in the order of the structure's list, and are given only where an element's atoms differ by 0.05 e or more.", "A Bader charge is not an oxidation state: in a salt it's usually smaller, and in an alloy it also counts how the atoms share the space.", "Our own script averages the atoms' charges, and gives any maximum of the density on a bond between two like atoms of a non-metal or metalloid to those atoms.", "Electrons between the atoms, as in an electride, count as an atom's unless the density has a maximum there."], "structure": {"cell": {"a": 6.641, "b": 6.916, "c": 8.927, "beta": 105.87}, "sites": [["La", "2e", 0.1678, 0.25, 0.0991], ["La", "2e", 0.7669, 0.25, 0.6255], ["La", "4f", 0.3054, 0.0028, 0.7435], ["Ni", "2e", 0.4437, 0.25, 0.3943], ["Ge", "2e", 0.1066, 0.25, 0.4322], ["Ge", "2e", 0.6785, 0.25, 0.9536]], "relaxed_in": "r²SCAN", "starting_structure": "a calculated one from the Alexandria database"}, "values": {"mean_charges_e": {"La": 1.14, "Ni": -1.11, "Ge": -1.73}, "charges_of_unlike_sites_e": {"La1": 1.26, "La2": 1.14, "La3": 1.09, "Ge1": -1.49, "Ge2": -1.96}, "mean_basin_volumes_Å3": {"La": 26.7, "Ni": 22.1, "Ge": 34.1}}, "ground_state": {"method": "r²SCAN", "program": "our DFT code", "energy_above_hull_meV_per_atom": 89, "magnetic_order": "none"}, "run_times": {"this_property": ["Our DFT code, r²SCAN single point with Bader charges (14 atoms, 240 k-points): 47 s on 16 vCPUs (Intel Xeon)."]}}